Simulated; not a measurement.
{"material": "amorphous Fe₇₄.₈B₁₈Co₅Nb₂Ag₀.₂", "nominal_atomic_percent": {"Ag": 0.2, "B": 18.0, "Co": 5.0, "Fe": 74.8, "Nb": 2.0}, "how_its_cells_were_made": "The learned potential PET-OMat-S 1.0 cooled 4 melts of about 101 atoms (starting temperature 2400 to 2600 K) at 67 to 70 K/ps, with its pressure corrected to DFT's, to 45% of their starting temperature, and then to 300 K in a few ps. VASP, in r²SCAN at one k-point, with collinear spin from a ferromagnetic start, then relaxed each glass's atoms and volume at 0 K. So fast a quench leaves more disorder than a real glass has, and the composition may really crystallise or unmix.", "cell": "Number 1 of 4. One cell's values scatter about the glass's.", "atoms_in_the_cell": {"B": 19, "Co": 5, "Fe": 77, "Nb": 2}, "structure": {"method": "A learned potential's quench, relaxed in r²SCAN by VASP.", "cubic_cell_side_angstrom": 10.34, "positions_angstrom": {"B": [[4.84, 0.51, 8.87], [9.72, 1.63, 6.25], [5.48, 4.36, 4.04], [7.82, 2.98, 0.76], [3.38, 6.64, 1.23], [4.29, 2.82, 0.99], [7.72, 1.58, 1.73], [2.68, 2.47, 4.21], [9.14, 6.51, 4.19], [7.32, 5.73, 9.34], [2.22, 8.36, 8.05], [9.87, 4.83, 3.92], [0.7, 9.85, 2.28], [4.97, 9.93, 1.37], [8.2, 8.95, 6.86], [6.1, 5.38, 5.37], [5.58, 0.34, 4.94], [1.84, 1.78, 9.42], [9.99, 0.05, 9.51]], "Co": [[7.71, 3.66, 9.27], [6.64, 10.21, 8.06], [7.69, 5.2, 1.12], [4.62, 0.71, 6.73], [9.92, 7.73, 5.69]], "Fe": [[5.9, 9.31, 9.98], [5.24, 7.91, 1.7], [0.56, 3.48, 6.9], [4.91, 6.62, 6.62], [1.05, 1.48, 5.0], [9.81, 10.07, 5.59], [2.12, 5.32, 2.36], [8.63, 3.31, 2.67], [6.1, 8.95, 6.13], [8.9, 0.52, 7.78], [9.48, 5.25, 6.0], [7.27, 5.09, 7.19], [3.99, 8.67, 5.18], [2.16, 9.84, 6.39], [4.88, 2.34, 4.67], [0.85, 1.17, 7.61], [1.44, 5.93, 0.07], [3.57, 0.86, 0.37], [1.29, 7.82, 1.74], [2.36, 7.31, 6.16], [9.51, 0.72, 3.4], [1.45, 9.23, 4.17], [0.78, 8.35, 9.66], [8.43, 8.98, 9.18], [3.56, 4.76, 0.31], [2.86, 4.83, 6.98], [9.9, 1.54, 1.25], [7.53, 5.23, 3.72], [1.32, 0.12, 0.4], [1.64, 4.23, 4.88], [1.66, 4.01, 8.94], [1.0, 6.52, 4.2], [3.77, 5.49, 4.69], [7.59, 7.03, 5.67], [7.33, 7.48, 0.39], [3.64, 3.61, 2.88], [6.21, 3.25, 2.43], [9.42, 3.0, 4.82], [3.26, 7.38, 3.25], [9.58, 4.82, 8.65], [7.7, 9.35, 4.47], [3.16, 6.49, 8.66], [10.06, 4.1, 0.69], [1.85, 1.2, 2.63], [2.8, 2.26, 6.47], [5.28, 5.0, 8.41], [8.87, 7.01, 7.89], [7.07, 1.33, 3.67], [5.45, 9.41, 3.41], [5.03, 5.59, 2.24], [3.35, 0.53, 4.53], [5.83, 4.06, 0.16], [5.92, 1.54, 0.24], [2.02, 2.89, 0.81], [4.96, 3.86, 6.4], [4.37, 8.77, 7.86], [10.12, 2.37, 9.35], [4.67, 1.28, 2.52], [6.59, 7.54, 8.17], [7.11, 3.4, 5.23], [0.21, 8.97, 7.57], [9.49, 6.67, 10.25], [7.57, 7.47, 2.76], [0.72, 3.25, 2.91], [7.37, 0.96, 6.0], [5.64, 7.09, 4.19], [6.31, 2.32, 7.92], [8.56, 2.96, 7.23], [7.24, 9.86, 1.8], [2.79, 0.15, 8.51], [0.88, 6.31, 7.75], [9.7, 8.44, 3.32], [3.11, 9.57, 2.35], [9.79, 6.0, 2.2], [8.1, 0.97, 10.0], [5.22, 6.56, 10.13], [9.48, 9.14, 1.0]], "Nb": [[3.93, 2.71, 8.88], [3.29, 8.59, 10.25]]}}, "density": {"method": "The volume that VASP's r²SCAN gave after the learned potential's quench.", "known_error": "Against 31 measured amorphous metals it was 3% high on average, and its root-mean-square error in a change was 9%.", "g_per_cm3": 7.49}}